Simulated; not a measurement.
{"formula": "LaAuGe", "space_group": "P6_3mc", "property": "electron–phonon coupling and superconductivity", "method": {"name": "An attempt at harmonic phonons and their coupling to the electrons by linear response in PBEsol, with spin–orbit coupling, and then at the isotropic Eliashberg equations, with an assumed μ* of 0.13, the conventional value (arXiv:cond-mat/9604124), which we take at the phonons' root mean square energy", "program": "dft"}, "notes": ["The DFT code relaxed the crystal again in PBEsol, where its volume is 4.0% smaller and its cell's proportions change by 4%. Linear response gave its harmonic phonons and their coupling to the electrons, with spin–orbit coupling, on a mesh that stands for a supercell 13 Å wide. The electrons' smearing of 0.4 eV, with which the phonons were calculated, can hide a weak charge-density wave. For the sums over the Fermi surface, the phonons and their coupling were interpolated onto a much denser mesh.", "The second relaxation has no spin–orbit coupling.", "It's in PBEsol since we don't run r²SCAN's linear response with spin–orbit coupling."], "caution": "Some of these results are doubtful; see the notes after them.", "values": {"electron_phonon_coupling_lambda": null, "superconducting_temperature_K": null}, "structure": {"cell": {"a": 4.484, "c": 8.246}, "sites": [["La", "2a", 0, 0, 0], ["Au", "2b", "1/3", "2/3", 0.2392], ["Ge", "2b", "1/3", "2/3", 0.7705]], "relaxed_in": "r²SCAN", "starting_structure": "a measured one from the Crystallography Open Database"}, "ground_state": {"method": "r²SCAN", "program": "dft", "energy_above_hull_meV_per_atom": 0, "magnetic_order": "none"}, "notes_on_the_results": {"notes": ["No value is given. It is a semimetal or a poor metal, with a plasma energy of 1.0 eV in PBEsol, whose few carriers depend too much on the functional and the mesh.", "The run's numbers follow all the same. They may be far off.", "Coupling: λ = 0.38, with 0.23 states per eV per atom at PBEsol's Fermi level. The phonons that couple have a logarithmic mean of 7.4 meV and a root mean square of 11.0 meV, so λ⟨ω²⟩ = 46 meV². That product goes inversely as the mass of the atoms that move, so it weighs light atoms most, and compares the strength of scattering only between crystals of like masses. The highest phonon is 26.1 meV.", "Phonons under 8.1 meV give half of λ. By wavevector, the 8% of the zone that couples most strongly gives half. The three lowest of the 18 branches give 47%. By the atoms that move, La gives 0.11, Au gives 0.17 and Ge gives 0.09.", "Transition: the isotropic Eliashberg equations give none down to 0.1 K with an assumed repulsion of μ* = 0.13, and 0.22 K with 0.10.", "The coupling makes the electrons 1 + λ = 1.38 times as heavy, and with that their heat capacity over the temperature is γ = 2.25 mJ/(mol K²) per formula unit. The bands alone give a plasma energy of E = 1.0 eV and a Fermi speed of v = 0.20 × 10⁶ m/s, in the mean over directions. With no isotropic transition, no gap, penetration depth or coherence length is given.", "With an eighth of the points on the mesh for the Fermi surface, λ comes out 2% lower. The density of states on the mesh for the Fermi surface is 11% above the converged one, so λ is probably about as much too high. The figure that is given for the states at the Fermi level is the converged one, and not the mesh's. The phonons' own mesh wasn't refined. At q = (0.5, 0, 0) and q = (0.5, 0, 0.5) in the reciprocal axes of the cell that is given, where a distortion would double the primitive cell, the phonons are merely interpolated, so an instability there could be missed."], "on_the_method": {"known_error": "In our tests on 11 heavy superconductors it gave 0.4 to 3.4 times the measured transition temperatures, and typically 0.8 times. Those runs had passed the checks that this one failed."}}, "run_times": {"this_property": ["PBEsol single point, 2 runs (6 atoms): 5 s (75 k-points) and 12 s (847 k-points) on 4 vCPUs (AMD EPYC).", "PBEsol relaxation (6 atoms, 405 k-points, 8 steps): 18 s on 4 vCPUs (AMD EPYC).", "PBEsol+SOC DFPT electron–phonon coupling with its ground state, Boltzmann resistivity and Eliashberg equations (6 atoms, 144 k-points, 18-point q-mesh, 3,888-point fine k- and q-mesh): 33 min on 60 vCPUs (Intel Xeon).", "Together these used 33 vCPU-hours."]}}